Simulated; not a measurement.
{"formula": "Cs3K2TcO6", "space_group": "C2/m", "property": "electric field gradients and quadrupole couplings", "method": {"name": "r²SCAN", "program": "dft", "known_error": "In our tests on 74 crystals, 83 quadrupole couplings of various elements lay typically 10% from the measured ones, and within 25% four times in five, though small ones can be far off."}, "notes": ["The gradients are for atoms at rest. Vzz is the tensor's principal value of largest size. A coupling is the size of eQVzz/h, for the isotope's tabulated quadrupole moment Q (Stone, IAEA, INDC(NDS)-0833, 2021). A site's number counts its element's sites in the structure's order.", "The remaining notes are on the crystal's structure and ground state.", "The gap in r²SCAN is typically 20 to 30% too narrow, by our tests."], "structure": {"cell": {"a": 6.496, "b": 11.266, "c": 6.667, "beta": 108.09}, "sites": [["Cs", "2a", 0, 0, 0], ["Cs", "4g", 0, 0.3304, 0], ["K", "4h", 0, 0.1665, 0.5], ["Tc", "2d", 0, 0.5, 0.5], ["O", "4i", 0.3198, 0, 0.6787], ["O", "8j", 0.177, 0.3807, 0.6691]], "relaxed_in": "r²SCAN", "starting_structure": "a calculated one from the Alexandria database"}, "values": {"sites": {"Cs1": {"Vzz_1e21_V_per_m2": -27.3, "asymmetry": 0.14, "isotope": "133Cs", "quadrupole_coupling_size_MHz": 2.27, "highest_NQR_line_MHz": 0.485}, "Cs2": {"Vzz_1e21_V_per_m2": -17.9, "asymmetry": 0.32, "isotope": "133Cs", "quadrupole_coupling_size_MHz": 1.48, "highest_NQR_line_MHz": 0.314}, "K": {"Vzz_1e21_V_per_m2": 4.02, "asymmetry": 0.13, "Vzz_axis": "at 68° to its shortest bond (to O)", "isotope": "39K", "quadrupole_coupling_size_MHz": 5.86, "highest_NQR_line_MHz": 2.94}, "Tc": {"Vzz_1e21_V_per_m2": 2.24, "asymmetry": 0.32, "isotope": "99Tc", "quadrupole_coupling_size_MHz": 7.0, "highest_NQR_line_MHz": 1.16}, "O1": {"Vzz_1e21_V_per_m2": 2.76, "asymmetry": 0.05, "isotope": "17O", "quadrupole_coupling_size_MHz": 1.71, "highest_NQR_line_MHz": 0.513}, "O2": {"Vzz_1e21_V_per_m2": 2.17, "asymmetry": 0.27, "isotope": "17O", "quadrupole_coupling_size_MHz": 1.35, "highest_NQR_line_MHz": 0.398}}}, "ground_state": {"method": "r²SCAN", "program": "dft", "energy_above_hull_meV_per_atom": 26, "magnetic_order": "none"}, "run_times": {"this_property": ["r²SCAN single point with electric field gradients (12 atoms, 192 k-points): 10 s on 4 vCPUs (AMD EPYC)."]}}